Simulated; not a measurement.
{"formula": "CuSbTe", "space_group": "C2/m", "property": "optical response and colour of a metal", "method": {"name": "r²SCAN+rVV10", "program": "dft", "known_error": "In our tests on 21 metals, its reflectance near 633 nm missed the measured one by 4 percentage points in the median, but by 19 to 28 in copper, TiN and AuAl₂, and in an earlier test by 38 in VN."}, "notes": ["The spectrum is that of independent particles, without local fields or spin–orbit coupling. The free electrons' damping isn't calculated, but taken as 0.1 eV. The transitions between bands are smeared by 0.1 eV, and their lifetimes, which would smooth peaks and dips, are left out.", "A reflectance is a flat surface's at normal incidence, and the colour is that of its mirror reflection in daylight. They and ε are means over polarisations. The film is free-standing and has that mean ε, and the sunlight is AM1.5G. The sphere is far smaller than the wavelength, and a value for a range is a mean over photon energy.", "r²SCAN+rVV10 puts the filled d bands of Cu too high, so any transitions from them begin too low, in a true metal by some tenths of an eV. Local fields would change ε most for light polarised perpendicular to its layers.", "The remaining notes are on the crystal's structure and ground state.", "r²SCAN+rVV10 puts Cu's and Ag's filled d levels too high, so such a compound's gap is typically 0.6 to 1.1 eV too narrow, and can close."], "caution": "The crystal's structure or ground state is in some doubt; see the notes after the results.", "structure": {"cell": {"a": 11.599, "b": 4.25, "c": 6.975, "beta": 103.2}, "sites": [["Cu", "4i", 0.1875, 0, 0.4771], ["Sb", "4i", 0.2027, 0, 0.8648], ["Te", "4i", 0.4083, 0, 0.7013]], "relaxed_in": "r²SCAN+rVV10", "starting_structure": "a calculated one from the Alexandria database"}, "values": {"unscreened_plasma_energy_of_free_electrons_eV": null, "polarisation_of_plasmon_and_onset": "none, as they are those of the mean ε", "lowest_plasmon_eV": null, "interband_onset_eV": null, "reflectance_percent": {"450 nm": 48, "550 nm": 47, "633 nm": 44, "650 nm": 43}, "permittivity_at_633_nm": {"ε1": 18, "ε2": 12}, "interband_ε2": {"0.5 eV": 4.1, "0.75 eV": 3.4, "1 eV": 4.0, "1.25 eV": 5.8, "1.5 eV": 6.4, "2 eV": 13, "3 eV": 16, "5 eV": 11}, "colour_CIELAB": {"L*": 74, "a*": -3, "b*": -1, "C*": 3}, "sunlight_absorbed_by_an_opaque_piece_percent": 58, "daylight_through_a_10_nm_film_percent": 23, "width_of_hyperbolic_range_eV": 0.0, "absorption_of_a_small_sphere_in_water_um2_per_um3": {"400 to 700 nm": 9.5, "700 to 1350 nm": 1.9}, "mean_interband_ε2_from_800_to_2500_nm": 4.7}, "ground_state": {"method": "r²SCAN+rVV10", "program": "dft", "energy_above_hull_meV_per_atom": 100, "magnetic_order": "none"}, "notes_on_the_results": {"notes": ["In this method it is a semimetal, whose few free carriers depend on how the Fermi level is smeared. Their plasma energy comes out about 1.1 eV (1.6 along b, 0.9 nearly perpendicular to the ab plane and 0.5 at 5° from a), which is too rough to count as a value, and the plasmon gets none either.", "Up to 8 eV, the mean ε₂ of the transitions between bands has local peaks of 21 at 2.4 eV and 11 at 5.0 eV. It is already over 1 at 0.3 eV, the lowest energy that is looked at, so no onset is given.", "At 633 nm, depending on the polarisation, the reflectance runs from 41 to 49%, a contrast of 8 points.", "The absorption of a small sphere of it in water has no strong, clear peak between 0.5 and 5 eV, but rises to 46 μm² per μm³ by 5 eV. The sphere's plasmon needs ε₁ near −3.5 and a small ε₂.", "From 2.78 eV to 5.19 eV, ε₁ is negative for one polarisation and positive for another, and that is the widest of several such stretches. But to count as hyperbolic it has to be larger in size than ε₂ in both, and no such range is 0.05 eV wide. Within that stretch it comes nearest at 3.37 eV, where ε is −4.2 + 13i at 18° from c and 3.1 + 9.4i at 31° from a.", "The remaining notes are on the crystal's structure and ground state.", "The crystal's relaxation moved far from the starting structure.", "The crystal's relaxation began in space group P-1 with 6 atoms in the primitive cell, and ended within 0.03 Å of the higher symmetry of space group C2/m.", "Another structure of this formula, one built by analogy with a form of CuAsTe, in space group Pnma, lies 79 meV per atom below the crystal."]}, "run_times": {"this_property": ["r²SCAN+rVV10 single point with independent-particle optics (6 atoms, 360 k-points, 47 empty bands, k·p interpolation between the k-points): 61 min on 4 vCPUs (Intel Xeon 6975P-C)."]}}